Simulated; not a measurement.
{"formula": "CaCuP", "space_group": "P6_3/mmc", "property": "point defect", "of": {"defect": "interstitial P"}, "method": {"name": "r²SCAN supercell at one k-point, searched from several starting structures in PBEsol, corrected for its size, and set against HSE06's band edges", "program": "VASP 6.6.1, with our DFT code for the band edges and the permittivity, and pydefect 0.10.1 for the correction", "known_error": "This sort of defect wasn't checked systematically, but donors' levels deeper than 0.1 eV were 0.4 eV from measured ones on average, and anion vacancies' 0.6 eV; formation energies were 0.5 eV off for Schottky and Frenkel pairs, nearly all in halides, and a like calculation of neutral oxygen vacancies was 0.8 eV off; those tests had no host whose gap r²SCAN closes."}, "notes": ["Charges from −1 to −3 were calculated, in a supercell of 48 atoms whose images lie 10.5 Å apart. There, at one mean-value k-point, away from Γ, VASP relaxed nine defect structures with PBEsol, and then, with r²SCAN, the best at each charge that the defect held. A relaxation stops, often at its first step in the second functional, once it is predicted to gain under 4 meV more in the first or 8 meV in the second, and that gain is counted. One that runs out of steps may have up to 50 meV left. The size correction (after Kumagai and Oba) uses a static permittivity of 16.1 to 19.3 by axis, from our DFT code's perturbation theory with r²SCAN. That functional gives this crystal next to no gap, so the permittivity is a rough one, from a coarse k-mesh that avoids the points of high symmetry, and with the response to a field in HSE06."], "caution": "Some of these results are doubtful; see the notes after them.", "values": {"host_band_gap_eV": 0.41, "stable_charges": [0, -1], "further_charges_may_be_stable": true, "transition_levels": [{"charges": "0/-1", "above_valence_band_eV": 0.01, "below_conduction_band_eV": 0.4, "kind": "shallow acceptor"}], "formation_energy_with_fermi_level_at_valence_band_top_eV": {"0": 1.32, "-1": 1.33, "-2": 1.95, "-3": 2.73}, "formation_energy_with_fermi_level_in_mid_gap_eV": 1.13, "growth_for_these_energies": {"favours_the_defect": "most", "chemical_potentials_from_elements_at_0_K_eV": {"P": -0.17}, "in_equilibrium_with": ["solid Ca₅P₈ from the Materials Project", "solid Ca₂Cu₃P₄ from OQMD"]}, "opposite_growth": {"chemical_potentials_from_elements_at_0_K_eV": {"P": -2.3}, "in_equilibrium_with": ["solid CaCu₅ from the Materials Project", "solid Ca₃P₂ from OQMD"], "adds_to_formation_energy_eV": 2.13}}, "structure": {"cell": {"a": 4.01, "c": 7.895}, "sites": [["Ca", "2a", 0, 0, 0], ["Cu", "2c", "1/3", "2/3", 0.25], ["P", "2d", "1/3", "2/3", 0.75]], "relaxed_in": "r²SCAN", "starting_structure": "a calculated one from the Materials Project"}, "ground_state": {"method": "r²SCAN", "program": "our DFT code", "energy_above_hull_meV_per_atom": 0, "magnetic_order": "none"}, "notes_on_the_results": {"notes": ["Aligned by the mean electrostatic potential, HSE06's valence-band top lies 0.32 eV below r²SCAN's, and its conduction-band bottom 0.12 eV above r²SCAN's, whose bands overlap by 0.03 eV with the supercell's settings. Since its bands meet or nearly do, r²SCAN's edges needn't be the same states as HSE06's, so whatever rests on them is rough. Unless it is said below, a deep level stays put while those edges move, so its depth changes by that edge's shift.", "The level (0/−1) is shallow: no supercell had that charge, and a hydrogen-like model with a calculated band mass of 0.23 free-electron masses binds it by roughly 0.011 eV.", "At a charge of −1, it has 1 P at 2.19 Å, 3 Cu at 2.41 Å and 2 Ca at 2.67 Å, and one P atom has moved 1.1 Å away from it.", "At a charge of −3 it or the atoms near it can rearrange, but the best such structure that was found misses being stable by 0.57 eV where it comes nearest: it has 4 Cu at 2.40 to 2.50 Å, 1 P at 2.46 Å and 3 Ca at 2.62 Å, and one P atom has moved 1.2 Å away from it.", "From its element at 0 K, whatever else that would form, it costs 0.17 eV less.", "No run was made at a charge of 0, so a deeper state there isn't ruled out. No run was made at a positive charge, since the search stops where PBEsol shows no level of the defect's own for more holes, so such a state isn't ruled out.", "At a charge of −2, where it isn't stable, the last carriers may be the band's own, which only so small a cell holds near the defect. Only its likeliest places were calculated, so a lower one may have been missed. With so narrow a gap in r²SCAN the bands are far from parabolic, so the band mass is rough, and so is a shallow level's depth. Only the nearest neighbours are listed, so longer bonds may be left out.", "The remaining notes are on the crystal's structure and ground state.", "The ground state's bands, in r²SCAN, touch or overlap only slightly, and that functional can close a real gap."]}, "run_times": {"this_property": ["Our DFT code, r²SCAN single point (6 atoms, 108 k-points): 5 s on 4 vCPUs (AMD EPYC).", "Our DFT code, HSE06 single point with band energies (6 atoms, 196 k-points, bands at 2 k-points): 32 s on 16 vCPUs (AMD EPYC).", "Our DFT code, r²SCAN single point with band energies (6 atoms, 196 k-points, bands at 4 k-points): 7 s on 4 vCPUs (AMD EPYC).", "Our DFT code, r²SCAN DFPT permittivity and Born charges with their ground state (6 atoms, 108 k-points): 2.4 min on 4 vCPUs (AMD EPYC).", "Our DFT code, HSE06 DFPT permittivity and Born charges with their ground state (6 atoms, 108 k-points): 12 min on 16 vCPUs (AMD EPYC).", "Our DFT code, r²SCAN DFPT Γ-point phonons with their ground state (6 atoms, 108 k-points): 7.9 min on 4 vCPUs (AMD EPYC).", "pydefect, finite-size charge corrections, 12 runs: 2 to 3 s each on 4 vCPUs (AMD EPYC), summing to 30 s.", "Its runs, timed or not, include those on the perfect crystal, and any on an element, but not those behind its hull of competing phases."]}}